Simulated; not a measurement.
{"formula": "SrPdZnSn2", "space_group": "P4/nmm", "property": "electric field gradients and quadrupole couplings", "method": {"name": "r²SCAN", "program": "our DFT code", "known_error": "In our tests on 74 crystals, 83 quadrupole couplings of various elements lay typically 10% from the measured ones, and within 25% four times in five, though small ones can be far off."}, "notes": ["The gradients are for atoms at rest. Vzz is the tensor's principal value of largest size. A coupling is the size of eQVzz/h, for the isotope's tabulated quadrupole moment Q (Stone, IAEA, INDC(NDS)-0833, 2021). A site's number counts its element's sites in the structure's order.", "Spin–orbit coupling is left out, which can move the gradients at and beside Sn. In our tests it moved some heavy elements' by next to nothing, and Bi's in Bi₂Se₃ by over half.", "The gradient at Pd is what is left of large parts that cancel. In our repeats of gradients over 0.3 × 10²¹ V/m² that passed our other checks, our DFT code's and VASP's sizes differed by over a quarter at 3 of 36 sites of Pd and 12 of 55 of Pt."], "caution": "Some of these results are doubtful; see the notes after them.", "values": {"sites": {"Sr": {"Vzz_1e21_V_per_m2": 3.75, "asymmetry": 0.0, "isotope": "87Sr", "quadrupole_coupling_size_MHz": 27.7, "highest_NQR_line_MHz": 4.61}, "Pd": {"Vzz_1e21_V_per_m2": -3.29, "asymmetry": 0.0, "isotope": "105Pd", "quadrupole_coupling_size_MHz": 52.6, "highest_NQR_line_MHz": 15.8}, "Zn": {"Vzz_1e21_V_per_m2": -2.82, "asymmetry": 0.0, "Vzz_axis": "along c", "isotope": "67Zn", "quadrupole_coupling_size_MHz": 8.31, "highest_NQR_line_MHz": 2.49}, "Sn1": {"Vzz_1e21_V_per_m2": -11.9, "asymmetry": 0.0}, "Sn2": {"Vzz_1e21_V_per_m2": -1.4, "asymmetry": 0.0}}}, "structure": {"origin_choice": 2, "cell": {"a": 4.564, "c": 11.359}, "sites": [["Sr", "2c", 0.25, 0.25, 0.2482], ["Pd", "2c", 0.25, 0.25, 0.6283], ["Zn", "2a", 0.75, 0.25, 0], ["Sn", "2b", 0.75, 0.25, 0.5], ["Sn", "2c", 0.25, 0.25, 0.8621]], "relaxed_in": "r²SCAN", "starting_structure": "a calculated one from the Open Quantum Materials Database"}, "ground_state": {"method": "r²SCAN", "program": "our DFT code", "energy_above_hull_meV_per_atom": 8, "magnetic_order": "none"}, "notes_on_the_results": {"notes": ["At Sr, Pd, Sn1 and Sn2, a coarser mesh of k-points may change the gradient by up to a quarter, or by 0.04 × 10²¹ V/m² where it is small."]}, "run_times": {"this_property": ["Our DFT code, r²SCAN single point with electric field gradients (10 atoms, 1,620 k-points): 17 s on 16 vCPUs (AMD EPYC).", "Our DFT code, r²SCAN single point with electric field gradients (10 atoms, 784 k-points): 34 s on 4 vCPUs (AMD EPYC).", "Together these used 6.8 vCPU-minutes."]}}